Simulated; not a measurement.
{"formula": "C5H10ErNO8", "space_group": "P2_1", "property": "orbital make-up of the electronic states", "method": {"name": "r²SCAN+rVV10, with Löwdin's projections of the states", "program": "our DFT code", "known_error": "In our tests on 61 crystals, our DFT code and VASP agreed within 0.05 eV on a centre and 1 point on a share nine times in ten, but another choice of orbitals often changes a share by 10 to 60% of itself, and typically moves a centre by 0.1 eV, or by 0.3 for an early metal's d and 0.7 for a metal's p."}, "notes": ["Our DFT code projects the states on free atoms' orbitals, made orthogonal by Löwdin's method, and our own script averages over energy, so counts and shares are approximate.", "A shell's centre is the mean energy of the middle 80% of its filled states, over all its element's atoms, and its marks are the means around their 10% and 90% points. Its count includes its share of the bonds, so a formally empty shell has one too.", "Energies are from the valence-band top, and states are counted down to −12 eV. A shell may have gaps between its marks, so its centre is a mean and needn't be a level. Weight in a distant band can pull a mark far out, and the centre too.", "The shares of the highest filled and the lowest empty state are means over any states that are degenerate with them. Those within 0.3 eV can differ, since a flatter band nearby can outweigh that state.", "The rest of the states lies in shells that aren't named, such as most elements' outer s, or in no orbital, as between the atoms. Most metals' empty p shells aren't projected on, so their neighbours' counts and shares take in part of that weight.", "The d shell of Er is wide enough to take in part of the neighbours' states, so its weight in the filled states can be too high.", "The remaining notes are on the crystal's structure and ground state.", "Er is calculated as trivalent, with its 4f electrons held in the core, so their moment and levels are left out. Its PAW file is pslibrary's, regenerated with an added f projector that was set by agreement with VASP.", "The gap in r²SCAN+rVV10 is usually too narrow, but the 4f levels that are left out, above all Pr's and Tb's, can really lie inside a wide gap, and make the real one narrower still."], "caution": "Some of these results are doubtful; see the notes after them.", "structure": {"cell": {"a": 6.555, "b": 7.526, "c": 9.041, "beta": 100.54}, "sites": [["N", "2a", 0.158, -0.0062, 0.1934], ["H", "2a", 0.0654, 0.3958, 0.9852], ["H", "2a", 0.0907, 0.625, 0.9425], ["H", "2a", 0.0625, 0.7916, 0.433], ["H", "2a", 0.1638, 0.4581, 0.8221], ["H", "2a", 0.1582, 0.0558, 0.2967], ["H", "2a", 0.1718, 0.4011, 0.2697], ["H", "2a", 0.2112, 0.8646, 0.2153], ["H", "2a", 0.2574, 0.0578, 0.1348], ["H", "2a", 0.4186, 0.5914, 0.6051], ["H", "2a", 0.3963, 0.8201, 0.0324], ["Er", "2a", 0.3392, 0.0402, 0.7062], ["C", "2a", 0.0279, 0.7343, 0.5371], ["C", "2a", 0.056, 0.4932, 0.8955], ["C", "2a", 0.1511, 0.5437, 0.2457], ["C", "2a", 0.433, 0.4478, 0.5848], ["C", "2a", 0.4957, 0.2526, 0.0285], ["O", "2a", 0.0282, 0.1079, 0.7759], ["O", "2a", 0.112, 0.1164, 0.4756], ["O", "2a", 0.1279, 0.7892, 0.6597], ["O", "2a", 0.311, 0.6347, 0.2407], ["O", "2a", 0.3609, 0.3438, 0.6711], ["O", "2a", 0.3887, 0.1279, 0.9618], ["O", "2a", 0.4777, 0.9006, 0.5209], ["O", "2a", 0.4854, 0.3047, 0.1587]], "relaxed_in": "r²SCAN+rVV10", "starting_structure": "a measured one from the Crystallography Open Database"}, "values": {"filled_shells": {"N 2p": {"electrons_per_atom": 4.1, "centre_eV": -6.86, "lower_mark_eV": -9.9, "upper_mark_eV": -3.5}, "H 1s": {"electrons_per_atom": 0.7, "centre_eV": -5.65, "lower_mark_eV": -10.2, "upper_mark_eV": -0.6}, "Er 5d": {"electrons_per_atom": 1.2, "centre_eV": -3.91, "lower_mark_eV": -7.4, "upper_mark_eV": -0.7}, "C 2p": {"electrons_per_atom": 2.2, "centre_eV": -5.23, "lower_mark_eV": -8.3, "upper_mark_eV": -3.1}, "O 2p": {"electrons_per_atom": 4.7, "centre_eV": -2.74, "lower_mark_eV": -6.8, "upper_mark_eV": -0.4}}, "shares_within_0.3_eV_of_the_valence_band_top_percent": {"O 2p": 82, "H 1s": 10, "C 2p": 3, "Er 5d": 1, "N 2p": 1, "the rest": 3}, "shares_within_0.3_eV_of_the_conduction_band_bottom_percent": {"C 2p": 52, "O 2p": 33, "Er 5d": 7, "H 1s": 1, "the rest": 7}, "shares_of_the_highest_filled_state_percent": {"O 2p": 81, "H 1s": 10, "C 2p": 3, "Er 5d": 1, "the rest": 4}, "shares_of_the_lowest_empty_state_percent": {"C 2p": 50, "O 2p": 33, "Er 5d": 7, "H 1s": 1, "the rest": 8}}, "ground_state": {"method": "r²SCAN+rVV10", "program": "our DFT code", "energy_above_hull_meV_per_atom": 120, "magnetic_order_without_4f_moments": "none"}, "notes_on_the_results": {"notes": ["What a shell has below the lowest energy that is counted, as in the 2s bands of N, O and F, is left out, so its count can be short. That limit may run through a band here, so the marks and centres of H 1s may depend on it."]}, "run_times": {"this_property": ["Our DFT code, r²SCAN+rVV10 single point with density of states (50 atoms, 48 k-points, 504-point k-mesh for the density of states): 3.0 min on 16 vCPUs (AMD EPYC)."]}}